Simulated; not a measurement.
{"formula": "LaMg3Sn2", "space_group": "C2/m", "property": "Mössbauer parameters", "of": {"nucleus": "119Sn"}, "method": {"name": "r²SCAN", "program": "dft", "known_error": "In our tests its isomer shifts missed 27 measured ones by 0.12 mm/s on average, and its splittings were typically a quarter off, and too large for tin(II)."}, "notes": ["The parameters are for atoms at rest. Velocities are for the γ ray of 23.87 keV. The splitting has the sign of eQVzz, for the excited level's tabulated quadrupole moment Q of −132 mb (Stone, IAEA, INDC(NDS)-0833, 2021). A site's number counts its element's sites in the structure's order.", "The isomer shift is against CaSnO₃ or SnO₂, from the density at the nucleus by a straight line that is fitted to the measured shifts of 27 sites. How well it ranks similar crystals hasn't been tested.", "Spin–orbit coupling is left out, which can move the gradients at and beside Sn. In our tests it moved some heavy elements' by next to nothing, and Bi's in Bi₂Se₃ by over half."], "values": {"sites": {"Sn1": {"isomer_shift_mm_per_s": 1.96, "quadrupole_splitting_mm_per_s": -0.49, "Vzz_1e21_V_per_m2": 5.9, "asymmetry": 0.01, "Vzz_axis": "along c"}, "Sn2": {"isomer_shift_mm_per_s": 1.95, "quadrupole_splitting_mm_per_s": -1.24, "Vzz_1e21_V_per_m2": 14.9, "asymmetry": 0.23, "Vzz_axis": "towards a neighbouring Sn"}}, "mean_isomer_shift_mm_per_s": 1.96}, "structure": {"cell": {"a": 17.602, "b": 4.615, "c": 8.693, "beta": 117.59}, "sites": [["La", "4i", 0.1406, 0, 0.0572], ["Mg", "4i", 0.0519, 0, 0.3934], ["Mg", "4i", 0.3087, 0, 0.5353], ["Mg", "4i", 0.4036, 0, 0.3189], ["Sn", "4i", 0.2102, 0, 0.7334], ["Sn", "4i", 0.4804, 0, 0.8212]], "relaxed_in": "r²SCAN", "starting_structure": "a calculated one from the Alexandria database"}, "ground_state": {"method": "r²SCAN", "program": "dft", "energy_above_hull_meV_per_atom": 83, "magnetic_order": "none"}, "notes_on_the_results": {"notes": ["By Löwdin's projections, Sn1's valence shell holds 1.60 s and 3.86 p electrons, of which the p orbital along the axis of Vzz holds 1.26 electrons, and the two across it 1.30 each on average; Sn2's valence shell holds 1.56 s and 3.71 p electrons, of which the p orbital along the axis of Vzz holds 1.09 electrons, and the two across it 1.31 each on average. These counts move charge from anions to cations, so they compare only between sites with like neighbours, and to about 0.03 electron. In our tests such counts followed large changes of a gradient, but not always those of about 10%. In a few test crystals an s electron was worth about +3.6 mm/s of shift, and a p electron −0.4."]}, "run_times": {"this_property": ["r²SCAN single point with electric field gradients, 2 runs (12 atoms): 17 s (288 k-points) and 30 s (648 k-points) on 16 vCPUs (AMD EPYC).", "r²SCAN single point (12 atoms, 288 k-points): 19 s on 16 vCPUs (AMD EPYC).", "Together these used 18 vCPU-minutes."]}}